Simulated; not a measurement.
{"formula": "NbFeRhZn", "space_group": "F-43m", "property": "magnetic ground state among collinear orders", "method": {"name": "r²SCAN", "program": "dft", "known_error": "On metals of V to Ni other than oxides and halides in our tests, it told rightly whether a magnet has a net moment or is an antiferromagnet in 82 of 96, made strong magnets' net moments 14% too large on average, and gave moments to 13 of 22 that have no magnetic order. Its competing phases and elements may have used any of our builds. Put on one zero, their energies agreed within 0.13 meV per atom in nine of ten, but about one magnetic run in fifty ended in another state."}, "notes": ["The moments are spins alone, and a site's is that within a sphere whose radius is about 0.4 of its atom's shortest bond.", "r²SCAN puts the magnetic metals Cr, Fe and Co too low in energy beside many of their compounds, so one that has been made can seem unstable, most of all where that element is among its competing phases.", "Plain r²SCAN's moments in the antiferromagnetic metals that we tested were about right where the measured ones are large, but 1 to 2 μB too high where those are about 2 μB or less. Plain r²SCAN also gives moments, small or large, to many metals that have no magnetic order."], "caution": "Some of these results are doubtful; see the notes after them.", "values": {"magnetic_order": "antiferromagnetic", "kind_of_order_is_decided_in_this_method": true, "net_moment_μB_per_formula_unit": 0.0, "site_moments_μB": {"Fe": [2.27, -2.27]}, "list_of_orders": [{"order": "the ground state's order (spins opposed in 2/3 of the Fe–Fe pairs at 4.26 Å and 1/3 at 6.03 Å)", "energy_meV_per_magnetic_atom": -93}, {"order": "spins opposed in 2/3 of the Fe–Fe pairs at 4.26 Å and none at 6.03 Å", "energy_meV_per_magnetic_atom": -80}, {"order": "spins opposed in half of the Fe–Fe pairs at 4.26 Å and all at 6.03 Å (1.6 μB on Fe)", "energy_meV_per_magnetic_atom": -79}, {"order": "spins opposed in half of the Fe–Fe pairs at 4.26 Å and 2/3 at 6.03 Å (1.7 μB on Fe)", "energy_meV_per_magnetic_atom": -73}, {"order": "parallel spins on Fe (0.5 μB on Fe)", "energy_meV_per_magnetic_atom": 0}]}, "structure": {"cell": {"a": 6.084}, "sites": [["Nb", "4a", 0, 0, 0], ["Fe", "4c", 0.25, 0.25, 0.25], ["Rh", "4d", 0.75, 0.75, 0.75], ["Zn", "4b", 0.5, 0.5, 0.5]], "relaxed_in": "r²SCAN", "starting_structure": "a calculated one from the Open Quantum Materials Database"}, "ground_state": {"method": "r²SCAN", "program": "dft", "energy_above_hull_meV_per_atom": 103}, "notes_on_the_results": {"notes": ["By their coarse meshes of k-points, the list's energies can be several meV off.", "Spins are opposed in 2/3 of the Fe–Fe pairs at 4.30 Å and in 1/3 at 6.08 Å.", "This is the lowest state found from 11 collinear starts. The list's distances and energies, per Fe, are from rougher runs with fewer k-points, on the structure relaxed from parallel spins. With the two compared states relaxed and with the full k-points, this state lies 120 meV per Fe below the state whose large Fe spins are parallel. The list leaves out further states, from −71 up.", "In its magnetic order, a distortion strains the crystal by up to 1.3%, which is averaged out in the structure that is given."]}}